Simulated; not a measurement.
{"material": "amorphous SiO₂/largely crystalline HfO₂ with an oxide layer of Nd", "family": "dipole layers between amorphous silica and largely crystalline hafnia", "design": {"dopant": "Nd", "codopant": null, "share": 50}, "added_cations_1e14_per_cm2": {"Nd": 7.26}, "method": "Learned potentials made this structure. NEP89 quenched the two films, and PET-MAD relaxed them, and then, with every mass set to 25 u, melted the middle of the stack at 5000 K, held it at 3200 K for 4.5 ps, cooled it to 1400 K in 9 ps and then to 100 K, and relaxed it. r²SCAN in our DFT code at 500 eV (PAW, Γ point, dipole correction) then relaxed it for up to 12 steps, towards 0.12 eV/Å. Atoms tagged 0 stayed where the potentials put them, and those tagged 2 moved as one body. The undoped stacks' and crystalline oxides' values were calculated beforehand in our DFT code, with the same PAW files. A threshold shift is the vacuum step of a blank, which is the same stack with a layer of HfO₂, less this stack's. The learned potential is poor for open 4f shells, so it melted La in place of Nd, and only the DFT relaxation tells the two apart. There Nd is trivalent, with its 4f electrons held in the core, so their levels are left out of the gap.", "check_against_measurements": "This method missed its check: for six elements, differences between mean shifts were 0.32 V off, where 0.25 was allowed and predicting no change gives 0.44. That supports a large change's direction, and not its size. The other quantities are unchecked. No measured shift was compared for Nd.", "limits": "There is no silicon channel, gate metal or fixed charge, and the layer was put at the interface by hand. The potentials have no explicit long-range electrostatics. PET-MAD's energies favour large dipoles more than r²SCAN's do, so it probably exaggerates differences between layers. The slab's free faces can set its gap. The melt's height is fixed by an assumed volume for each oxide, which the added thickness mostly repeats.", "note": "This is one small glass. Its step scatters from glass to glass by 0.6 to 1.2 V, depending on the layer, so only the mean of many is a prediction. A state's shares are as our DFT code divides it among the atoms, and another division would give other shares.", "caution": "Some of these results are doubtful; see the notes after them.", "zero_of_the_shifts": "The blank only adds HfO₂ to HfO₂, which should shift nothing, yet its vacuum step lies 0.26 ± 0.05 V from that of the stack with no layer, for an unknown cause. So the zero of these shifts is unsure by about that much, and those from the blank were mostly more negative than the measured ones.", "threshold_shift_of_all_cells_V": {"mean": -0.508, "standard_error": 0.069, "cells": 127, "mean_from_the_stack_with_no_layer": -0.242}, "r2SCAN": {"vacuum_step_hafnia_less_silica_eV": 0.164, "slab_gap_eV": 3.885, "highest_filled_state_shares": {"O": 0.93, "Si": 0.0, "Hf": 0.02, "Nd": 0.05}, "lowest_empty_state_shares": {"O": 0.47, "Si": 0.01, "Hf": 0.21, "Nd": 0.31}, "threshold_shift_V": -1.048, "largest_force_left_eV_per_angstrom": 0.297, "dopants": {"Nd": {"effective_coordination_number": 5.27, "oxygen_bond_angstrom": 2.4, "share_of_its_oxygens_on_Si": 0.23, "share_of_its_oxygens_on_Hf": 0.73}}, "Si_O_Si_bridges": 45, "oxygens_on_one_Si": 7, "O_O_bonds": 0}, "structure_from_the_learned_potentials": {"cell_angstrom": [10.5, 10.5, 29.0], "elements": "O Si O O O O Si O O O Si O O Si O O Si Si Si O O Si O O O Si Si O Si O O O Si O O Si Si O O Si O Si O Si O O O O Si Si O O Si O O Si O O Si O O O O O O O Si O O O Si O O O Hf O O O O O Hf O O Hf O O Hf O O O Hf O O O Hf O O O Hf O Hf O O O O O O O O O O O Hf O O Hf Hf Hf O O Hf O O Hf Hf Hf Hf Hf Hf Hf O O O Hf Hf Hf O O O O O O Hf O Nd O O Nd O O O Nd O O Nd Nd O O O O Nd Nd Nd O", "tags": "01001000101100110111010010110011010010011000100000010010000101110110111111221222111211221221211221211122211212222211212222212122211111112111121211111111111111111111", "positions_angstrom": [[7.891, 5.193, 6.154], [9.19, 2.192, 10.527], [6.822, 0.282, 7.883], [1.609, 0.13, 7.834], [2.104, 4.158, 10.778], [0.536, 1.276, 5.712], [8.693, 3.921, 6.818], [8.406, 7.182, 7.855], [2.257, 0.902, 9.919], [0.491, 7.145, 7.747], [8.467, 4.882, 9.79], [7.95, 1.712, 9.626], [2.058, 3.404, 5.204], [9.74, 7.282, 8.794], [9.462, 6.125, 9.892], [7.053, 8.82, 9.728], [4.563, 2.6, 8.092], [2.17, 9.24, 13.152], [1.941, 5.762, 11.245], [6.92, 5.246, 9.796], [5.439, 8.671, 7.587], [10.305, 8.072, 11.441], [3.94, 5.146, 5.065], [1.858, 6.798, 5.474], [2.28, 6.462, 9.841], [4.308, 0.776, 5.764], [5.713, 5.987, 10.562], [1.734, 0.165, 14.022], [6.03, 9.64, 8.737], [7.02, 7.79, 5.681], [6.604, 9.599, 12.172], [3.678, 2.702, 12.255], [7.302, 1.797, 8.15], [10.243, 8.437, 9.824], [4.41, 7.724, 5.319], [0.564, 7.515, 6.151], [7.195, 8.414, 11.327], [9.622, 7.086, 5.523], [4.414, 2.258, 5.015], [3.676, 3.6, 10.937], [0.696, 9.173, 12.191], [1.221, 1.483, 8.636], [6.127, 2.892, 8.19], [3.434, 6.524, 5.801], [4.822, 4.77, 11.199], [3.928, 3.719, 7.138], [5.436, 10.142, 5.406], [4.317, 1.161, 7.355], [8.194, 6.815, 6.274], [3.628, 3.622, 5.549], [8.135, 2.38, 6.866], [1.697, 7.802, 13.983], [0.884, 2.815, 6.133], [3.536, 6.479, 7.411], [10.454, 1.917, 9.514], [1.424, 10.497, 6.212], [8.848, 4.271, 8.378], [2.868, 0.084, 5.476], [5.616, 8.594, 5.97], [8.889, 3.784, 10.906], [0.703, 9.109, 5.893], [6.379, 7.004, 11.615], [2.773, 5.787, 12.608], [4.838, 10.297, 9.685], [10.112, 3.799, 6.044], [3.992, 2.821, 9.567], [3.381, 7.176, 8.894], [1.507, 2.741, 7.649], [4.814, 6.863, 9.574], [8.732, 8.085, 11.852], [3.26, 10.022, 10.105], [2.966, 8.743, 9.1], [3.466, 2.364, 15.567], [8.821, 1.041, 14.767], [10.05, 0.674, 22.456], [8.303, 10.058, 22.169], [7.688, 3.151, 19.366], [6.551, 9.736, 23.98], [8.302, 7.334, 21.977], [8.298, 2.084, 21.969], [5.795, 2.011, 16.431], [9.665, 5.605, 14.736], [3.646, 9.213, 14.107], [4.8, 8.588, 23.558], [10.062, 5.494, 20.3], [1.355, 9.626, 19.138], [1.299, 8.59, 23.561], [1.299, 4.812, 22.171], [4.59, 4.074, 19.197], [4.8, 10.059, 22.166], [8.299, 3.335, 23.555], [4.329, 1.921, 17.929], [8.3, 4.809, 22.169], [1.772, 3.425, 18.607], [8.217, 4.988, 19.544], [3.051, 2.043, 23.925], [3.054, 7.294, 23.934], [6.606, 5.907, 20.299], [6.55, 5.923, 22.46], [3.055, 1.167, 20.195], [3.408, 7.38, 15.127], [2.473, 5.511, 15.314], [4.798, 4.811, 22.17], [6.547, 7.295, 23.928], [6.549, 2.043, 23.923], [5.319, 4.038, 16.46], [1.688, 0.672, 17.074], [4.796, 7.336, 21.974], [4.254, 8.223, 19.282], [4.798, 2.085, 21.969], [10.046, 2.042, 23.928], [1.299, 10.06, 22.168], [3.049, 0.674, 22.454], [1.296, 7.338, 21.979], [10.082, 0.637, 20.344], [8.307, 1.27, 19.339], [8.301, 8.588, 23.56], [3.06, 0.377, 15.67], [3.048, 9.736, 23.981], [1.296, 2.087, 21.971], [4.798, 3.335, 23.555], [10.052, 9.734, 23.984], [10.047, 7.292, 23.937], [1.435, 5.277, 19.453], [10.049, 5.925, 22.463], [1.239, 1.218, 18.999], [1.298, 3.338, 23.557], [6.552, 0.672, 22.453], [3.048, 5.926, 22.462], [4.771, 2.131, 19.881], [2.993, 8.701, 16.623], [2.974, 5.988, 20.396], [6.351, 0.838, 20.145], [0.962, 5.653, 13.992], [4.85, 6.224, 19.315], [3.524, 3.85, 17.356], [6.549, 4.484, 23.983], [5.058, 0.077, 16.109], [0.844, 7.05, 18.696], [8.447, 5.622, 17.78], [3.126, 5.85, 17.931], [10.049, 4.483, 23.985], [2.5, 8.165, 18.444], [3.048, 4.484, 23.985], [7.412, 6.306, 15.821], [5.902, 6.912, 17.762], [9.92, 1.6, 18.077], [1.418, 1.836, 12.374], [7.034, 4.679, 14.077], [0.68, 3.747, 13.389], [7.604, 8.871, 15.969], [9.553, 10.477, 16.433], [6.25, 2.095, 14.518], [5.136, 6.606, 14.805], [6.218, 9.215, 17.934], [9.962, 8.583, 20.096], [3.034, 9.699, 11.693], [9.526, 1.607, 11.956], [0.529, 6.538, 11.791], [8.428, 9.61, 18.807], [4.821, 4.278, 14.002], [8.745, 3.286, 13.857], [6.714, 10.27, 14.234], [7.293, 1.123, 17.437]]}, "structure_after_r2SCAN": {"cell_angstrom": [10.5, 10.5, 29.0], "elements": "O Si O O O O Si O O O Si O O Si O O Si Si Si O O Si O O O Si Si O Si O O O Si O O Si Si O O Si O Si O Si O O O O Si Si O O Si O O Si O O Si O O O O O O O Si O O O Si O O O Hf O O O O O Hf O O Hf O O Hf O O O Hf O O O Hf O O O Hf O Hf O O O O O O O O O O O Hf O O Hf Hf Hf O O Hf O O Hf Hf Hf Hf Hf Hf Hf O O O Hf Hf Hf O O O O O O Hf O Nd O O Nd O O O Nd O O Nd Nd O O O O Nd Nd Nd O", "tags": "01001000101100110111010010110011010010011000100000010010000101110110111111221222111211221221211221211122211212222211212222212122211111112111121211111111111111111111", "positions_angstrom": [[7.891, 5.193, 6.154], [9.204, 2.189, 10.483], [6.822, 0.282, 7.883], [1.609, 0.13, 7.834], [2.064, 4.169, 10.688], [0.536, 1.276, 5.712], [8.693, 3.921, 6.818], [8.406, 7.182, 7.855], [2.217, 0.912, 9.937], [0.491, 7.145, 7.747], [8.472, 4.897, 9.782], [7.918, 1.721, 9.64], [2.058, 3.404, 5.204], [9.74, 7.282, 8.794], [9.51, 6.102, 9.872], [7.057, 8.846, 9.733], [4.563, 2.6, 8.092], [2.164, 9.276, 13.171], [1.907, 5.759, 11.195], [6.941, 5.315, 9.786], [5.439, 8.671, 7.587], [10.28, 8.065, 11.451], [3.94, 5.146, 5.065], [1.858, 6.798, 5.474], [2.266, 6.486, 9.815], [4.308, 0.776, 5.764], [5.705, 6.046, 10.514], [1.651, 0.252, 13.94], [6.03, 9.64, 8.737], [7.02, 7.79, 5.681], [6.643, 9.671, 12.187], [3.642, 2.77, 12.21], [7.302, 1.797, 8.15], [10.225, 8.439, 9.83], [4.41, 7.724, 5.319], [0.564, 7.515, 6.151], [7.171, 8.462, 11.348], [9.622, 7.086, 5.523], [4.414, 2.258, 5.015], [3.64, 3.627, 10.884], [0.653, 9.123, 12.265], [1.221, 1.483, 8.636], [6.127, 2.892, 8.19], [3.434, 6.524, 5.801], [4.798, 4.81, 11.091], [3.928, 3.719, 7.138], [5.436, 10.142, 5.406], [4.317, 1.161, 7.355], [8.194, 6.815, 6.274], [3.628, 3.622, 5.549], [8.135, 2.38, 6.866], [1.785, 7.809, 14.048], [0.884, 2.815, 6.133], [3.536, 6.479, 7.411], [10.391, 1.928, 9.39], [1.424, 10.497, 6.212], [8.848, 4.271, 8.378], [2.868, 0.084, 5.476], [5.616, 8.594, 5.97], [8.868, 3.783, 10.897], [0.703, 9.109, 5.893], [6.301, 7.078, 11.588], [2.773, 5.772, 12.532], [4.819, 10.292, 9.673], [10.112, 3.799, 6.044], [3.965, 2.798, 9.548], [3.364, 7.204, 8.877], [1.507, 2.741, 7.649], [4.811, 6.909, 9.521], [8.7, 8.045, 11.833], [3.234, 10.023, 10.102], [2.946, 8.766, 9.059], [3.605, 2.583, 15.158], [8.94, 1.509, 14.559], [10.043, 1.496, 22.05], [8.295, 10.88, 21.763], [7.754, 3.836, 18.902], [6.543, 10.558, 23.574], [8.294, 8.156, 21.571], [8.291, 2.906, 21.563], [5.696, 2.448, 16.054], [9.695, 5.778, 14.606], [3.587, 9.375, 14.136], [4.792, 9.41, 23.152], [10.054, 6.232, 19.926], [1.436, 10.321, 18.955], [1.292, 9.412, 23.155], [1.292, 5.633, 21.765], [4.517, 4.736, 18.796], [4.792, 10.88, 21.76], [8.292, 4.157, 23.149], [4.251, 2.47, 17.586], [8.293, 5.631, 21.763], [1.726, 4.136, 18.239], [8.229, 5.678, 19.171], [3.044, 2.865, 23.519], [3.047, 8.116, 23.528], [6.617, 6.63, 19.869], [6.542, 6.745, 22.054], [3.027, 1.906, 19.857], [3.42, 7.552, 15.367], [2.554, 5.435, 15.268], [4.79, 5.632, 21.764], [6.539, 8.117, 23.522], [6.542, 2.865, 23.517], [5.28, 4.468, 16.104], [1.654, 1.205, 16.759], [4.789, 8.157, 21.568], [4.545, 8.871, 18.89], [4.79, 2.906, 21.563], [10.039, 2.864, 23.522], [1.292, 10.881, 21.762], [3.042, 1.496, 22.048], [1.289, 8.159, 21.573], [10.071, 1.365, 19.942], [8.288, 1.942, 18.886], [8.294, 9.409, 23.154], [3.117, 0.602, 15.465], [3.041, 10.558, 23.575], [1.289, 2.908, 21.565], [4.791, 4.157, 23.149], [10.044, 10.556, 23.578], [10.04, 8.114, 23.531], [1.382, 5.978, 19.113], [10.042, 6.747, 22.057], [1.238, 1.892, 18.628], [1.291, 4.159, 23.151], [6.544, 1.494, 22.047], [3.041, 6.747, 22.056], [4.76, 2.817, 19.482], [2.96, 9.266, 16.596], [2.961, 6.896, 19.878], [6.38, 1.587, 19.798], [1.017, 5.746, 13.96], [4.929, 6.842, 18.772], [3.445, 4.394, 16.916], [6.542, 5.305, 23.577], [5.185, 0.425, 15.793], [0.884, 7.743, 18.338], [8.423, 6.313, 17.422], [3.257, 6.591, 17.364], [10.042, 5.304, 23.579], [2.604, 8.817, 18.466], [3.04, 5.305, 23.579], [7.404, 6.798, 15.406], [5.898, 7.464, 17.172], [9.924, 2.214, 17.642], [1.416, 1.967, 12.428], [7.055, 5.158, 13.759], [0.64, 3.885, 13.287], [7.785, 9.312, 15.615], [9.747, 10.928, 16.213], [6.379, 2.57, 14.196], [5.001, 6.867, 14.572], [6.377, 9.742, 17.512], [10.01, 9.368, 19.8], [2.989, 9.645, 11.664], [9.619, 1.606, 11.878], [0.524, 6.546, 11.781], [8.538, 10.222, 18.38], [4.842, 4.618, 13.75], [8.724, 3.68, 13.67], [6.987, 10.784, 14.038], [7.231, 1.646, 17.099]]}, "notes_on_the_results": {"known_limit": "Where our DFT code holds a lanthanide's 4f shell in the core, it uses pslibrary's PAW files with an added f projector. That projector was set by agreement with VASP, so a repeat in VASP isn't wholly independent. "}, "run_times": ["melt and quench of 2 cells with the learned potential PET-MAD, 64 runs (164 atoms): 2,869 to 5,592 s each on 4 vCPUs (AMD EPYC, Intel Xeon).", "r²SCAN relaxation in our DFT code, 127 runs (164 atoms): 146 to 1,504 s each on 16 vCPUs (AMD EPYC, Intel Xeon).", "HSE06 single point in our DFT code, 4 runs (164 atoms): 504 to 680 s each on 16 vCPUs (AMD EPYC, Intel Xeon)."]}